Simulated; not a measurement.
{"formula": "YCuTe2", "space_group": "P3m1", "property": "point defect", "of": {"defect": "Mg on Y's site"}, "method": {"name": "r²SCAN+rVV10 supercell at one k-point, searched from several starting structures in PBEsol, corrected for its size, and set against HSE06's band edges", "program": "VASP 6.6.1, with our DFT code for the band edges and the permittivity, and pydefect 0.10.1 for the correction", "known_error": "Twenty-four acceptors' levels were 0.26 eV from measured ones on average, and mostly too deep; formation energies were 0.5 eV off for Schottky and Frenkel pairs, nearly all in halides, and a like calculation of neutral oxygen vacancies was 0.8 eV off."}, "notes": ["Charges from +1 to −1 were calculated, in a supercell of 48 atoms whose images lie 11.0 Å apart. There, at one mean-value k-point, away from Γ, VASP relaxed eight defect structures with PBEsol, and then, with r²SCAN+rVV10, the best at each charge that the defect held. A relaxation stops, often at its first step in the second functional, once it is predicted to gain under 4 meV more in the first or 8 meV in the second, and that gain is counted. One that runs out of steps may have up to 50 meV left. The size correction (after Kumagai and Oba) uses a static permittivity of 13.5 to 18.2 by axis.", "Only the nearest neighbours are listed, so longer bonds may be left out.", "The remaining notes are on the crystal's structure and ground state.", "r²SCAN+rVV10 puts Cu's and Ag's filled d levels too high, so such a compound's gap is typically 0.6 to 1.1 eV too narrow, and can close.", "With spin–orbit coupling a gap in r²SCAN+rVV10 is usually too narrow, so it needn't be nearer the real one than the gap without."], "caution": "The crystal's structure or ground state is in some doubt; see the notes after the results.", "values": {"host_band_gap_eV": 1.13, "stable_charges": [0, -1], "transition_levels": [{"charges": "0/-1", "above_valence_band_eV": 0.02, "below_conduction_band_eV": 1.1, "kind": "shallow acceptor"}], "formation_energy_with_fermi_level_at_valence_band_top_eV": {"0": 0.56, "-1": 0.58}, "formation_energy_with_fermi_level_in_mid_gap_eV": 0.02, "growth_for_these_energies": {"favours_the_defect": "most", "chemical_potentials_from_elements_at_0_K_eV": {"Mg": -1.86, "Y": -3.92}, "in_equilibrium_with": ["the phases into which the crystal would decompose, in its place", "elemental Cu", "solid Cu₇Te₄ from OQMD", "solid Y₂Te₃ from the Materials Project", "solid MgTe from the Materials Project"]}}, "structure": {"cell": {"a": 4.323, "c": 6.856}, "sites": [["Y", "1a", 0, 0, 0], ["Cu", "1b", "1/3", "2/3", 0.3732], ["Te", "1b", "1/3", "2/3", 0.7523], ["Te", "1c", "2/3", "1/3", 0.2771]], "relaxed_in": "r²SCAN+rVV10", "starting_structure": "a calculated one from the Open Quantum Materials Database"}, "ground_state": {"method": "r²SCAN+rVV10", "program": "our DFT code", "energy_above_hull_meV_per_atom": 29, "magnetic_order": "none"}, "notes_on_the_results": {"notes": ["Aligned by the mean electrostatic potential, HSE06's valence-band top lies 0.28 eV below r²SCAN+rVV10's, and its conduction-band bottom 0.09 eV above r²SCAN+rVV10's, whose gap is 0.76 eV with the supercell's settings. These values leave out spin–orbit coupling, which narrows the ground state's gap by 0.23 eV. Unless it is said below, a deep level stays put while those edges move, so its depth changes by that edge's shift.", "The level (0/−1) is shallow: no deeper state of its hole was found by a search that began in PBEsol, and a hydrogen-like model with a calculated band mass of 0.42 free-electron masses binds it by roughly 0.021 eV.", "At a charge of −1, it has 4 Te at 2.77 to 3.37 Å, where Y had 6 Te at 3.02 to 3.14 Å and 3 Cu at 3.57 Å (of which 3 Cu are now 4.03 to 4.06 Å away and 2 Te are now 3.38 to 3.40 Å away), and lies 0.6 Å off the site.", "These energies put the crystal 29 meV per atom above its competing phases of other formulas, which is within the functional's error, so it is taken as level with them, which narrows the chemical potentials' range or fixes them.", "With the Fermi level less than 0.54 eV below the conduction-band bottom its energy is below zero, so it would form until it had pushed the Fermi level back.", "The remaining notes are on the crystal's structure and ground state.", "Another structure of this formula, one from the Materials Project in space group P2/m, lies 7 meV per atom below the crystal."]}, "run_times": {"this_property": ["Our DFT code, r²SCAN single point, 2 runs (4 atoms): 6 s (108 k-points) and 9 s (450 k-points) on 4 vCPUs (AMD EPYC).", "Our DFT code, r²SCAN single point with band energies, 3 runs (4 atoms, 243 k-points): from 10 s (bands at 12 k-points) to 15 s (bands at 142 k-points) on 4 vCPUs (AMD EPYC), summing to 36 s.", "Our DFT code, HSE06 single point with band energies (4 atoms, 196 k-points, bands at 3 k-points): 43 s on 16 vCPUs (AMD EPYC).", "Our DFT code, HSE06 single point (4 atoms, 196 k-points): 27 s on 16 vCPUs (AMD EPYC).", "Our DFT code, r²SCAN single point with band energies (4 atoms, 240 k-points, bands at 4 k-points): 5 s on 4 vCPUs (AMD EPYC).", "Our DFT code, r²SCAN DFPT Γ-point phonons, permittivity and Born charges with their ground state (4 atoms, 196 k-points, 700-point k-mesh for the density and further k-points of its own for the field's response): 81 s on 4 vCPUs (AMD EPYC).", "pydefect, finite-size charge corrections, 7 runs: 2 to 3 s each on 4 vCPUs (Intel Xeon), summing to 15 s.", "Its runs, timed or not, include those on the perfect crystal, and any on an element, but not those behind its hull of competing phases."]}}